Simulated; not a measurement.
{"formula": "SmFe4P12", "space_group": "Im-3", "property": "Bader charges", "method": {"name": "r²SCAN, with Bader's analysis of the density", "program": "our DFT code", "known_error": "In our tests on ten compounds of lanthanides with 4f in the core, our DFT code's charge on the lanthanide was 0.03 to 0.08 e higher than VASP's, and no other element's differed by more."}, "notes": ["A Bader charge is not an oxidation state: in a salt it's usually smaller, and in an alloy it also counts how the atoms share the space.", "Our own script averages the atoms' charges, and gives any maximum of the density on a bond between two like atoms of a non-metal or metalloid to those atoms.", "Electrons between the atoms, as in an electride, count as an atom's unless the density has a maximum there.", "The remaining notes are on the crystal's structure and ground state.", "Sm is calculated as trivalent, with its 4f electrons held in the core, so their moment and levels are left out. Its PAW file is pslibrary's, regenerated with an added f projector that was set by agreement with VASP.", "r²SCAN puts the magnetic metals Cr, Fe and Co too low in energy beside many of their compounds, so one that has been made can seem unstable, most of all where that element is among its competing phases."], "values": {"mean_charges_e": {"Sm": 1.73, "Fe": 0.27, "P": -0.24}, "mean_basin_volumes_Å3": {"Sm": 15.9, "Fe": 10.0, "P": 14.9}}, "structure": {"cell": {"a": 7.774}, "sites": [["Sm", "2a", 0, 0, 0], ["Fe", "8c", 0.25, 0.25, 0.25], ["P", "24g", 0, 0.1505, 0.3528]], "relaxed_in": "r²SCAN", "starting_structure": "a calculated one from the Materials Project"}, "ground_state": {"method": "r²SCAN", "program": "our DFT code", "energy_above_hull_meV_per_atom": 17, "magnetic_order_without_4f_moments": "none"}, "run_times": {"this_property": ["Our DFT code, r²SCAN single point with Bader charges (17 atoms, 8×8×8 k-mesh): 60 s on 4 vCPUs (AMD EPYC)."]}}